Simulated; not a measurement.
{"formula": "Ti8MnGa2", "space_group": "Immm", "property": "electric field gradients and quadrupole couplings", "method": {"name": "r²SCAN", "program": "dft", "known_error": "In our tests on 74 crystals, none a known magnet or with a U, 83 quadrupole couplings lay typically 10% from the measured ones, but small ones can be far off, and in four salts with nearly degenerate d orbitals Fe's Mössbauer splittings were mostly 1.6 to 3 times too large."}, "notes": ["The gradients are for atoms at rest. Vzz is the tensor's principal value of largest size. A coupling is the size of eQVzz/h, for the isotope's tabulated quadrupole moment Q (Stone, IAEA, INDC(NDS)-0833, 2021). A site's number counts its element's sites in the structure's order.", "The remaining notes are on the crystal's structure and ground state.", "r²SCAN can give a metal moments that are too large, or that the real one lacks, and can choose the wrong order."], "caution": "Some of these results are doubtful; see the notes after them.", "structure": {"cell": {"a": 4.562, "b": 6.015, "c": 13.001}, "sites": [["Ti", "4g", 0, 0.2621, 0], ["Ti", "4i", 0, 0, 0.1775], ["Ti", "8l", 0, 0.2339, 0.3685], ["Mn", "2b", 0, 0.5, 0.5], ["Ga", "4j", 0.5, 0, 0.3128]], "relaxed_in": "r²SCAN", "starting_structure": "a calculated one from the Alexandria database"}, "values": {"sites": {"Ti1": {"Vzz_1e21_V_per_m2": 1.88, "asymmetry": 0.06, "isotope": "49Ti", "quadrupole_coupling_size_MHz": 11.2, "highest_NQR_line_MHz": 2.41}, "Ti2": {"Vzz_1e21_V_per_m2": 1.94, "asymmetry": 0.39, "isotope": "49Ti", "quadrupole_coupling_size_MHz": 11.6, "highest_NQR_line_MHz": 2.44}, "Ti3": {"Vzz_1e21_V_per_m2": 4.02, "asymmetry": 0.24, "isotope": "49Ti", "quadrupole_coupling_size_MHz": 24.0, "highest_NQR_line_MHz": 5.11}, "Mn": {"Vzz_1e21_V_per_m2": 5.18, "asymmetry": 0.55, "isotope": "55Mn", "quadrupole_coupling_size_MHz": 41.3, "highest_NQR_line_MHz": 11.8}, "Ga": {"Vzz_1e21_V_per_m2": 2.39, "asymmetry": 0.82, "Vzz_axis": "towards a neighbouring Ti", "isotope": "69Ga", "quadrupole_coupling_size_MHz": 9.87, "highest_NQR_line_MHz": 5.46}}}, "ground_state": {"method": "r²SCAN", "program": "dft", "energy_above_hull_meV_per_atom": 38, "magnetic_order": "antiferromagnetic"}, "notes_on_the_results": {"notes": ["By Löwdin's projections, Ga's p orbital along the axis of Vzz holds 0.97 electrons, and the two across it 1.02 each on average. These counts move charge from anions to cations, so they compare only between sites with like neighbours, and to about 0.03 electron. In our tests an imbalance of under 0.2 electron followed the gradient poorly.", "At Ti1, Ti2, Ti3 and Mn, a coarser mesh of k-points may change the gradient by up to a quarter, or by 0.04 × 10²¹ V/m² where it is small.", "The gradients are those of the magnetic state, whose order, uneven filling of the orbitals or slight distortion can give a site a gradient or an asymmetry that the structure's symmetry forbids. Where it makes a site's atoms differ, the largest is given. Vzz runs from +3.55 to +4.02 at Ti3. An NQR line leaves out the hyperfine field of that order, which would split it.", "Where the asymmetry is near 1, Vzz's sign and axis say little.", "The remaining notes are on the crystal's structure and ground state.", "In its magnetic order, a distortion shifts atoms by up to 0.03 Å, which is averaged out in the structure that is given."]}, "run_times": {"this_property": ["r²SCAN single point with electric field gradients, 2 runs (22 atoms, spin-polarised): 1.7 min (576 k-points) and 1.8 min (288 k-points) on 16 vCPUs (AMD EPYC).", "r²SCAN single point (22 atoms, 288 k-points, spin-polarised): 2.1 min on 16 vCPUs (AMD EPYC).", "Together these used 88 vCPU-minutes."]}}